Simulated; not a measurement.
{"formula": "Ca3MgO4", "space_group": "Cmmm", "property": "point defect", "of": {"defect": "Ca on Mg's site"}, "method": {"name": "HSE06 supercell at one k-point, with the atoms held where r²SCAN left them after a search in PBEsol, and corrected for its size", "program": "VASP 6.6.1, with our DFT code for the band gap and the permittivities, and pydefect 0.10.1 for the correction"}, "notes": ["Charges from +2 to −2 were calculated, in a supercell of 72 atoms whose images lie 9.9 Å apart. There, at one mean-value k-point, away from Γ, VASP relaxed 15 defect structures with PBEsol, and then, with r²SCAN, the best at each charge that the defect held. A relaxation stops, often at its first step in the second functional, once it is predicted to gain under 4 meV more in the first or 8 meV in the second, and that gain is counted. One that runs out of steps may have up to 50 meV left. The size correction (after Kumagai and Oba) uses a static permittivity of 16.3 to 19.0 by axis.", "An electron that might trap itself beside it wasn't sought. Only the nearest neighbours are listed, so longer bonds may be left out.", "The remaining notes are on the crystal's structure and ground state.", "The gap in r²SCAN is typically 20 to 30% too narrow, by our tests."], "caution": "Some of these results are doubtful; see the notes after them.", "values": {"host_band_gap_eV": 5.61, "stable_charges": [0], "further_charges_may_be_stable": true, "transition_levels": []}, "structure": {"cell": {"a": 6.602, "b": 9.329, "c": 3.302}, "sites": [["Ca", "2a", 0, 0, 0], ["Ca", "4f", 0.25, 0.25, 0.5], ["Mg", "2b", 0.5, 0, 0], ["O", "4h", 0.2641, 0, 0.5], ["O", "4i", 0, 0.2577, 0]], "relaxed_in": "r²SCAN", "starting_structure": "a calculated one from the Alexandria database"}, "ground_state": {"method": "r²SCAN", "program": "our DFT code", "energy_above_hull_meV_per_atom": 85, "magnetic_order": "none"}, "notes_on_the_results": {"notes": ["VASP then ran HSE06 on two of the defect's structures and on the perfect cell, with the atoms held. Those are the states that were stable in r²SCAN or might become so, and the hybrid hasn't tested any other charge. The valence-band top is the perfect cell's highest level, moved by r²SCAN's step from its k-point to the true top, and the gap of 5.6 eV is HSE06's by our DFT code.", "The study in r²SCAN has these doubts. A hole traps itself beside it by 0.19 eV, and in the perfect crystal by 0.32 eV, so the defect hardly binds it, and the energy and levels at a charge of +1 aren't counted. The hybrid ran only on its structures, so a level beside a charge of +1 isn't settled here either.", "The defect is neutral at every Fermi level, with no level found in the gap. No positive state was found to be stable in the gap (though the crossing (+1/0) lies only 0.17 eV inside the valence band). No negative state was found to be stable in the gap.", "Counting from the valence-band top, the study from r²SCAN's energies, in the same gap, has (+1/0) at 0.19 eV. That study's energy at a charge of +1 isn't plain r²SCAN's, whose self-interaction tends to spread a carrier. The trapped hole's energy is taken from its orbital, as calculated in the same structure without that carrier. Not all of that study's levels are settled.", "At a charge of 0, it has 6 O at 2.38 Å, where Mg had 6 O at 2.27 Å.", "HSE06 often makes so wide a gap too narrow, by a few tenths of an eV or, in the widest, by over 2 eV, so levels may lie further from one edge or both than is given, and one just inside the true gap may be missed."], "on_the_method": {"known_error": "This sort of defect wasn't checked systematically, but donors' levels deeper than 0.1 eV were 0.3 eV from measured ones on average, and anion vacancies' 0.5 eV."}}, "run_times": {"this_property": ["Our DFT code, r²SCAN single point (8 atoms, 96 k-points): 4 s on 4 vCPUs (AMD EPYC).", "Our DFT code, HSE06 single point with band energies (8 atoms, 54 k-points, bands at 1 k-point): 13 s on 16 vCPUs (AMD EPYC).", "Our DFT code, r²SCAN single point with band energies (8 atoms, 225 k-points, bands at 4 k-points): 6 s on 4 vCPUs (AMD EPYC).", "Our DFT code, r²SCAN DFPT Γ-point phonons, permittivity and Born charges with their ground state (8 atoms, 96 k-points, further k-points of its own for the field's response): 14 s on 16 vCPUs (AMD EPYC).", "pydefect, finite-size charge corrections, 16 runs: 2 to 7 s each on 4 vCPUs (AMD EPYC), summing to 47 s.", "Its runs, timed or not, include those on the perfect crystal, and the semilocal search for the defect's structures."]}}